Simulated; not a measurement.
{"formula": "BaPdF4", "space_group": "I4/mcm", "property": "lattice thermal conductivity", "of": {"temperature_K": 300}, "method": {"name": "the phonons' Boltzmann equation with three-phonon, four-phonon and isotope scattering, and wave-like tunnelling between branches, on forces from r²SCAN", "program": "The DFT code, phono3py 4.13 and FourPhonon 1.3, with our own scripts for the force constants", "known_error": "In our test of r²SCAN near 300 K on 7 crystals with such strongly damped phonons, it was typically a factor of 1.4 from the measured value, and mostly too low."}, "notes": ["The crystal is taken as perfectly ordered, and any mixing of its elements on one kind of site, as in a solid solution, would usually lower the conductivity, and greatly if their masses differ widely.", "The conductivity is a mean over directions, for the perfect lattice as it is at 0 K, whether or not that survives to this temperature.", "The force constants were fitted to the forces in 76 randomly displaced supercells, with Born charges found by perturbation theory with r²SCAN.", "The strongest bonds set the cubic forces' share, which says little of a loosely held atom.", "The carriers' medians are weighted by the heat that each mode carries, and that of the free path needn't be the product of the other two. These medians follow whichever modes still carry the heat, so more scattering can raise them.", "Branches are counted from the lowest at each wavevector.", "The phonons' mesh has 810 wavevectors, and a listed mode's share of the heat is that of all its equivalent wavevectors together. The modes nearest Γ also stand for the longer waves that the mesh misses, so their shares, and those of the lowest frequencies, depend on the mesh. The four-phonon rates are sampled at random, so the lifetime and share of a mode that is scattered mostly that way can be far off.", "Tunnelling between branches is in the conductivity, and is left out of the shares of the heat and of the medians.", "The grains' walls are taken to scatter every phonon. The values by axis within one grain have the bulk crystal's tunnelling.", "Wavevectors q are in the reciprocal axes of the conventional cell.", "The remaining notes are on the crystal's structure and ground state.", "In our tests on compounds of Rh, Ir, Pd, Pt or Au with oxygen or a halogen, the gap in r²SCAN was typically 30 to 50% narrower than HSE06's, which may itself be too wide."], "caution": "Some of these results are doubtful; see the notes after them.", "structure": {"cell": {"a": 6.181, "c": 10.881}, "sites": [["Ba", "4a", 0, 0, 0.25], ["Pd", "4d", 0, 0.5, 0], ["F", "16l", 0.1611, 0.6611, 0.128]], "relaxed_in": "r²SCAN", "starting_structure": "a calculated one from the Materials Project"}, "values": {"conductivity_W_per_m_K": 2.6, "conductivity_by_axis_W_per_m_K": {"a": 2.3, "b": 2.3, "c": 3.2}, "isotopically_pure_conductivity_W_per_m_K": 2.6, "conductivity_in_100_nm_grains_W_per_m_K": 1.9, "conductivity_by_axis_within_one_100_nm_grain_W_per_m_K": {"a": 1.7, "b": 1.7, "c": 2.3}, "frequency_below_which_heat_is_carried_in_100_nm_grains_cm-1": {"50%": 42, "90%": 131}, "percent_of_heat_by_the_lowest_three_branches_in_100_nm_grains": 68, "lattice_thermal_diffusivity_mm2_per_s": 1.2, "isochoric_heat_capacity_MJ_per_m3_K": 2.11, "heat_carriers": {"median_free_path_nm": 27, "median_speed_km_per_s": 1.8, "median_lifetime_ps": 13, "percent_of_heat_capacity_that_carries_half_the_heat": 1.1}, "frequency_below_which_heat_is_carried_cm-1": {"50%": 36, "90%": 109}, "percent_of_heat_by_frequency_cm-1": {"0 to 25": 27, "25 to 50": 41, "50 to 75": 15, "75 to 100": 5, "100 to 125": 4, "125 to 150": 2, "150 to 175": 0, "175 to 200": 0, "200 to 225": 2, "over 225": 3}, "percent_of_heat_by_branch": {"1": 27, "2": 29, "3": 21, "4": 6, "5": 1, "6": 0, "7 to 36": 16}, "modes_that_carry_the_most_heat": [{"branch": 3, "at": "q = (1/9, 0, 1/5)", "equivalent_wavevectors": 8, "frequency_cm-1": 34, "speed_km_per_s": 3.8, "lifetime_ps": 18, "percent_of_heat": 3.4}, {"branch": 3, "at": "q = (0, 0, 1/5)", "equivalent_wavevectors": 2, "frequency_cm-1": 25, "speed_km_per_s": 4.1, "lifetime_ps": 51, "percent_of_heat": 3.4}, {"branch": 3, "at": "q = (1/9, 0, 0)", "equivalent_wavevectors": 4, "frequency_cm-1": 22, "speed_km_per_s": 3.7, "lifetime_ps": 32, "percent_of_heat": 3.3}, {"branch": 1, "at": "q = (1/9, 0, 1/5)", "equivalent_wavevectors": 8, "frequency_cm-1": 14, "speed_km_per_s": 1.7, "lifetime_ps": 89, "percent_of_heat": 3.3}, {"branch": 2, "at": "q = (1/9, 0, 1/5)", "equivalent_wavevectors": 8, "frequency_cm-1": 17, "speed_km_per_s": 2.1, "lifetime_ps": 43, "percent_of_heat": 2.4}, {"branch": 3, "at": "q = (1/9, 1/9, 1/5)", "equivalent_wavevectors": 8, "frequency_cm-1": 42, "speed_km_per_s": 3.8, "lifetime_ps": 14, "percent_of_heat": 2.3}, {"branch": 2, "at": "q = (1/9, 0, 0)", "equivalent_wavevectors": 4, "frequency_cm-1": 13, "speed_km_per_s": 2.1, "lifetime_ps": 64, "percent_of_heat": 2.2}, {"branch": 1, "at": "q = (1/9, 0, 0)", "equivalent_wavevectors": 4, "frequency_cm-1": 10, "speed_km_per_s": 1.7, "lifetime_ps": 97, "percent_of_heat": 2.1}], "heat_capacity_weighted_anharmonic_linewidth_percent_of_frequency": 4.8, "that_linewidth_without_four_phonon_scattering_percent": 3.0, "cubic_forces_at_classical_thermal_displacements_percent_of_harmonic": 22, "four_phonon_percent_of_heat_carrying_phonons_scattering": 21, "tunnelling_percent_of_conductivity": 10}, "ground_state": {"method": "r²SCAN", "program": "dft", "energy_above_hull_meV_per_atom": 0, "magnetic_order": "none"}, "notes_on_the_results": {"notes": ["The conductivity would be 30% higher without four-phonon scattering, and unchanged in the relaxation-time approximation.", "Our own correction for the longest sound waves, which phono3py's mesh samples poorly, gives 11% of the conductivity.", "Tunnelling isn't calculated again for the mean values without four-phonon scattering, with one isotope of each element and in grains, but is held at 0.25 W/(m K).", "By the fitted force constants, the lowest optical mode at Γ is 59 cm⁻¹, moving the atoms mostly along c, with 88% of its kinetic energy on Ba and 12% on F; and the lowest mode of the waves that double the cell, at q = (1/2, 1/2, 0), is 35 cm⁻¹, moving the atoms mostly perpendicular to c, with 79% of its kinetic energy on Ba and 21% on F. Under 40 cm⁻¹ the fit can be off by tens of cm⁻¹, and can hide a weak instability.", "At 300 K its phonons are strongly damped. Heat then also shifts their frequencies, which is left out, and can change the value by a third or more.", "A separate calculation of its harmonic spectrum, by frozen waves, found no imaginary mode at its own wavevectors."]}, "run_times": {"this_property": ["Drawing of randomly displaced supercells: 1 s on 4 vCPUs (Intel Xeon).", "r²SCAN single point, 68 runs: from 8 s (48 atoms, 9 k-points) to 25 s (36 atoms, 32 k-points) on 16 vCPUs (AMD EPYC), summing to 16 min.", "r²SCAN single point, 12 runs (36 atoms): from 21 s to 27 s (both of those: 12 k-points) on 4 vCPUs (AMD EPYC), summing to 5.0 min.", "r²SCAN DFPT permittivity and Born charges with their ground state (12 atoms, 75 k-points, further k-points of its own for the field's response): 9 s on 16 vCPUs (AMD EPYC).", "phono3py and FourPhonon, phonon Boltzmann transport with three-phonon scattering and randomly sampled four-phonon processes, after a fit of force constants to given forces (12 atoms, 810 three-phonon q-points): 3.2 min on 16 vCPUs (Intel Xeon).", "Together these used 5.6 vCPU-hours."]}}